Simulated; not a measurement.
{"formula": "C22H28Br2N4O2PtS2", "space_group": "P-1", "property": "refractive index and optical absorption", "method": {"name": "r²SCAN+rVV10 by independent particles, moved to HSE06's gap, without excitons, local fields, phonons or spin–orbit coupling", "program": "dft", "known_error": "In our tests on three crystals of molecules or rare-gas atoms the refractive index was 6 to 9% too high, partly because their relaxed cells are denser than the measured ones."}, "notes": ["If p, d or f levels of Pt form a band edge, spin–orbit coupling mixes them, which can brighten a weak or forbidden transition, though not one that parity forbids, and can shrink the spread between polarisations.", "If this gap lies between the filled and the empty d levels of Pt, excitations within that shell can absorb light far below it.", "The onsets rest on HSE06's gap, which is too narrow in such crystals, and leave out excitons, which lower a real edge and so take back much of that error, or reverse it. In our two tests, that gap lay 0.3 and 0.4 eV above the measured edge of absorption.", "Coordinates of k are in the reciprocal axes of the conventional cell.", "The remaining notes are on the crystal's structure and ground state.", "In a crystal of molecules, the gap in r²SCAN+rVV10 was typically 35 to 45% narrower than by G₀W₀ in our tests.", "With spin–orbit coupling a gap in r²SCAN+rVV10 is usually too narrow, so it needn't be nearer the real one than the gap without."], "caution": "Some of these results are doubtful; see the notes after them.", "values": {"refractive_index_at_long_wavelengths": 1.85, "electronic_permittivity": 3.46, "refractive_index_at_589_nm": 1.92, "refractive_index_at_589_nm_by_polarisation": {"at 33° from a": 1.68, "at 53° from b": 2.01, "at 19° from c": 2.07}, "birefringence_at_long_wavelengths": 0.331, "birefringence_at_589_nm": 0.394, "abbe_number": 16, "onset_of_direct_absorption_at_1_per_μm_eV": 3.26, "onset_above_band_gap_eV": 0.01, "onset_of_direct_absorption_at_10_per_μm_eV": 4.38, "direct_absorption_at_589_nm_per_μm": 0, "efficiency_of_an_ideal_solar_cell_0.5_μm_thick_by_direct_absorption_percent": 2.4}, "structure": {"cell": {"a": 8.366, "b": 8.76, "c": 9.72, "alpha": 104.89, "beta": 111.53, "gamma": 97.87}, "sites": [["N", "2i", 0.0826, 0.2737, 0.6726], ["N", "2i", 0.1281, 0.9576, 0.3746], ["H", "2i", 0.0048, 0.2597, 0.5583], ["H", "2i", 0.1545, 0.0477, 0.3316], ["H", "2i", 0.1398, 0.5693, 0.6352], ["H", "2i", 0.1588, 0.5548, 0.1439], ["H", "2i", 0.2167, 0.4825, 0.8704], ["H", "2i", 0.2629, 0.4456, 0.5668], ["H", "2i", 0.2492, 0.7575, 0.0306], ["H", "2i", 0.355, 0.3709, 0.8134], ["H", "2i", 0.3455, 0.5751, 0.415], ["H", "2i", 0.378, 0.2095, 0.4267], ["H", "2i", 0.4181, 0.7378, 0.8733], ["H", "2i", 0.4379, 0.7392, 0.6999], ["H", "2i", 0.4654, 0.0286, 0.8129], ["H", "2i", 0.4578, 0.3844, 0.1956], ["Pt", "1a", 0, 0, 0], ["C", "2i", 0.0252, 0.1622, 0.7252], ["C", "2i", 0.2354, 0.4139, 0.7684], ["C", "2i", 0.2368, 0.9699, 0.5262], ["C", "2i", 0.2567, 0.5211, 0.6728], ["C", "2i", 0.281, 0.6514, 0.2124], ["C", "2i", 0.3328, 0.7636, 0.1484], ["C", "2i", 0.3864, 0.6624, 0.3652], ["C", "2i", 0.4021, 0.1042, 0.6106], ["C", "2i", 0.4236, 0.6611, 0.7678], ["C", "2i", 0.4563, 0.2154, 0.5458], ["C", "2i", 0.491, 0.8845, 0.2358], ["O", "2i", 0.1984, 0.8736, 0.5881], ["S", "2i", 0.1426, 0.1735, 0.9141], ["Br", "2i", 0.0541, 0.247, 0.2181]], "relaxed_in": "r²SCAN+rVV10", "starting_structure": "a measured one from the Crystallography Open Database"}, "ground_state": {"method": "r²SCAN+rVV10", "program": "dft", "energy_above_hull_meV_per_atom": 168, "magnetic_order": "none"}, "notes_on_the_results": {"notes": ["Every transition is moved up by 0.84 eV, which makes the least direct gap 3.26 eV, as in HSE06. That is also its band gap, to within 0.02 eV.", "The transition across r²SCAN+rVV10's least direct gap, at the zone-boundary point k = (0.5, 0.5, −0.5), is weak: its Kane energy 2|p|²/m is 0.64 eV, as a mean over polarisations. The first transition at that point whose mean Kane energy is 1 eV or more lies 1.39 eV higher.", "Some polarisation reaches 1 per μm at 3.26 eV, and at 3.73 eV all of them do, a spread of 0.47 eV. The first polarisation lies at 15° from c and the last at 29° from b, 83° apart.", "Up to 10 eV, the mean ε₂, smoothed by 0.1 eV, has peaks of 0.93 at 3.4 eV, 4.2 at 4.9 eV, 4.7 at 6.0 eV and 1.6 at 7.4 eV.", "The mean indices, the absorption, its onsets and the efficiency are from n and k averaged over the three principal polarisations, whose permittivities are the eigenvalues of the complex tensor. The electronic permittivity is the mean of those eigenvalues in the static limit, and so needn't be the mean index squared.", "Spin–orbit coupling, which is left out, narrows the least direct gap by 0.12 eV, and may move the onsets by as much."]}, "run_times": {"this_property": ["HSE06 single point with band energies (61 atoms, 18 k-points, bands at 6 k-points): 38 s on 32 vCPUs (Intel Xeon).", "r²SCAN+rVV10 single point with independent-particle optics (61 atoms, 36 k-points, 250 bands, k·p interpolation between the k-points): 37 s on 16 vCPUs (AMD EPYC).", "r²SCAN+rVV10 single point with independent-particle optics (61 atoms, 36 k-points, 1 k-point for the optics, 85 empty bands): 28 s on 16 vCPUs (AMD EPYC).", "Together these used 38 vCPU-minutes."]}}